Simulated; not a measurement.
{"formula": "Hg4CdF10", "space_group": "I4/m", "property": "electric field gradients and quadrupole couplings", "method": {"name": "r²SCAN", "program": "dft", "known_error": "These runs use's own PAW data, which differ from the ground state's."}, "notes": ["The gradients are for atoms at rest. Vzz is the tensor's principal value of largest size. A coupling is the size of eQVzz/h, for the isotope's tabulated quadrupole moment Q (Stone, IAEA, INDC(NDS)-0833, 2021). A site's number counts its element's sites in the structure's order.", "Spin–orbit coupling is left out, which can move the gradients at and beside Hg. In our tests it moved some heavy elements' by next to nothing, and Bi's in Bi₂Se₃ by over half.", "We haven't compared a gradient at Hg with measurement, so the known error doesn't cover it.", "The remaining notes are on the crystal's structure and ground state.", "The gap of a halide in r²SCAN is typically 25 to 35% too narrow, by our tests.", "With spin–orbit coupling a gap in r²SCAN is usually too narrow, so it needn't be nearer the real one than the gap without."], "caution": "Some of these results are doubtful; see the notes after them.", "values": {"sites": {"Hg": {"Vzz_1e21_V_per_m2": 0.78, "asymmetry": 0.91, "Vzz_axis": "at right angles to c", "isotope": "201Hg", "quadrupole_coupling_size_MHz": 7.27, "highest_NQR_line_MHz": 4.11}, "Cd": {"Vzz_1e21_V_per_m2": -0.012, "asymmetry": 0.0}, "F1": {"Vzz_1e21_V_per_m2": -0.11, "asymmetry": 0.0}, "F2": {"Vzz_1e21_V_per_m2": -0.62, "asymmetry": 0.25}}}, "structure": {"cell": {"a": 8.721, "c": 5.517}, "sites": [["Hg", "8h", 0.2011, 0.3996, 0], ["Cd", "2a", 0, 0, 0], ["F", "4d", 0, 0.5, 0.25], ["F", "16i", 0.0986, 0.1962, 0.2455]], "relaxed_in": "r²SCAN", "starting_structure": "a calculated one from the Alexandria database"}, "ground_state": {"method": "r²SCAN", "program": "dft", "energy_above_hull_meV_per_atom": 1, "magnetic_order": "none"}, "notes_on_the_results": {"notes": ["Where the asymmetry is near 1, Vzz's sign and axis say little."]}, "run_times": {"this_property": ["r²SCAN single point with electric field gradients (15 atoms, 180 k-points): 19 s on 4 vCPUs (Intel Xeon)."]}}